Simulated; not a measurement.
{"reaction": "Hf(NMe2)4 → Hf(NMe2)3 + NMe2", "what": "Loss of NMe2 from tetrakis(dimethylamido)hafnium (TDMAH) as a radical, in the gas", "ligands": {"NMe2": "dimethylamido"}, "about": "Each species is calculated as one uncharged molecule in vacuum, in its lowest form found, whatever its form in a real solid, liquid or vapour. Molecules are chosen to fill series, and some have never been made.", "series": ["Loss of NMe2 from M(NMe2)4 as a radical, in the gas", "Loss of X from Hf(NMe2)3X as a radical, in the gas", "Loss of X from HfX4 as a radical, in the gas", "Loss of NMe2 from Hf(NMe2)3Z as a radical, in the gas", "Loss of NMe2 from Hf(NMe2)Z3 as a radical, in the gas", "Loss of NMe2 from Hf(NMe2)ₙ(OH)₄₋ₙ as a radical, in the gas", "Loss of NMe2 from Hf(NMe2)ₙ(OMe)₄₋ₙ as a radical, in the gas", "Loss of NMe2 from Hf(NMe2)ₙ(NH2)₄₋ₙ as a radical, in the gas", "Loss of NMe2 from Hf(NMe2)ₙ(OiPr)₄₋ₙ as a radical, in the gas", "Loss of NMe2 from Hf(NMe2)ₙCl₄₋ₙ as a radical, in the gas", "Loss of NMe2 from Hf(NMe2)ₙCp₄₋ₙ as a radical, in the gas", "Loss of NMe2 from Hf(NMe2)ₙ as a radical, in the gas"], "method": {"program": "The DFT code, in Gaussian basis sets, with all electrons and scalar relativity (X2C).", "structures": "Shapes, conformers and spins were searched with the learned potential OrbMol-v2. The lowest few of each spin were then relaxed in PBE0-D3(BJ), which also gave the harmonic vibrations. That used x2c-TZVPPall on C and H, and the energies' basis on other atoms.", "energies": "Single points on those structures, each with a search for lower electronic states, in x2c-TZVPPall (quadruple zeta from K on) with added diffuse functions, and with no counterpoise correction. Open shells are unrestricted, and so is a singlet where that lowers it. Each species has the spin that is lowest in ωB97M-V, which is the main method. ωB97M(2) is a double hybrid. Its second-order term can fail badly for a partly filled d shell, above all in the first row.", "CCSD(T)": "On restricted Hartree–Fock orbitals, in x2c-TZVPPall, plus MP2's change on going to x2c-QZVPPall with added diffuse functions. Hf to Hg instead have cc-pwCVTZ-PP and cc-pwCVQZ-PP, with core potentials. The valence is correlated, with any shells just under it, and the rest is frozen. It isn't extrapolated to a complete basis.", "thermal_terms": "An ideal gas at 1 bar, of rigid rotors with PBE0-D3(BJ)'s unscaled harmonic vibrations. The entropy of modes under about 100 cm⁻¹ is damped by Grimme's formula. Only one conformer counts, so entropies and free energies of floppy molecules are rough. All the methods share these terms, and the spin–orbit shift.", "charges_and_bond_orders": "Intrinsic charges and spin populations come from the DFT code's own form of intrinsic atomic orbitals, and bond orders are Wiberg–Mayer indices in similar orbitals.", "spin_orbit_coupling": "Its shift is that of self-consistent two-component PBE0, in a triple-zeta basis with spin–orbit core potentials on heavy atoms. A light degenerate radical has its first-order lowering instead, and a free F, Cl or Br atom has its hydride's shift plus that lowering (an atom's from the DFT code's built-in PBE atom)."}, "check_against_measurements": "This reaction counts as unchecked, as the check had too few cases like it. On 30 measured transition metals' bond enthalpies (nearly all to F, Cl or methyl, and none of them to Zr or Hf), ωB97M-V is off by a mean of 18 kJ/mol (4.8%), and passes the marks that were set beforehand.", "check_of_the_search": "Of 139 random reactions that were searched again, with 2.5 times the effort and other random starts, 0 of 263 species and 2 of 32 saddles came out over 4 kJ/mol lower. The largest fall in a barrier was 41 kJ/mol (13%). The reaction enthalpies moved by a mean of 0.1 kJ/mol (0.04%). That leaves out 1 whose repeat hadn't ended.", "products_less_reactants": {"enthalpy_at_298_K_kJ_per_mol": {"ωB97M-V": 394.5, "PBE0-D3(BJ)": 374.2, "r²SCAN-D4": 362.5, "ωB97M(2)": 398.0, "CCSD(T)": 396.3}, "agreement": "The 5 values agree on its sign. They span 36 kJ/mol, or 9% of ωB97M-V's.", "its_parts_kJ_per_mol": {"ωB97M-V electronic energy": 403.1, "spin–orbit shift": 0.2, "PBE0-D3(BJ) zero-point energy": -9.3, "heating to 298 K": 0.5}, "PBE0-D3(BJ)_entropy_at_298_K_J_per_mol_K": 181, "ωB97M-V_Gibbs_energy_at_1_bar_kJ_per_mol": {"298 K": 340, "500 K": 302, "700 K": 264}, "D3(BJ)_dispersion's_part_of_PBE0's_value_kJ_per_mol": 20.7}, "the_broken_bond_in_PBE0-D3(BJ)": {"ligand": "NMe2", "distances_Å": {"Hf–N": 2.037}, "bond_order": 0.95, "relaxed_force_constant_N_per_m": 295, "ligand's_intrinsic_charge_e": -0.35, "ligand's_Bader_charge_e": -0.61, "electronic_energy_to_part_the_unrelaxed_fragments_kJ_per_mol": 405, "their_relaxation_afterwards_kJ_per_mol": {"the rest": -22, "the ligand": -1}}, "ceilings_on_the_rate": {"method": "A rough ceiling, as no path was searched: the equilibrium constant, times the rate at which the two products would rejoin if every collision of hard spheres 5 Å across did so, and at most kT/h. A barrier to rejoining, a change of spin or the need to line up makes the real rate lower, perhaps by powers of ten. It's the forward rate alone, in the high-pressure limit, so a small molecule at a reactor's pressure can be far slower, and a surface far faster. The rates aren't checked against measurements, and an error of 10 kJ/mol changes one 8-fold at 300 °C. The methods share their entropies, whose error can be tenfold too, and isn't in the spread.", "200 °C": {"log10_of_the_rate_per_s": {"ωB97M-V": -24.1, "PBE0-D3(BJ)": -21.9, "r²SCAN-D4": -20.6, "ωB97M(2)": -24.5, "CCSD(T)": -24.3}, "spread_across_methods_in_powers_of_ten": 3.9, "in_ωB97M-V": {"set_by": "the products' parting", "ΔH_kJ_per_mol": 393, "log10_of_the_prefactor_of_exp(−ΔH/RT)_per_s": 19.2}}, "300 °C": {"log10_of_the_rate_per_s": {"ωB97M-V": -16.5, "PBE0-D3(BJ)": -14.7, "r²SCAN-D4": -13.6, "ωB97M(2)": -16.8, "CCSD(T)": -16.7}, "spread_across_methods_in_powers_of_ten": 3.2, "in_ωB97M-V": {"set_by": "the products' parting", "ΔH_kJ_per_mol": 391, "log10_of_the_prefactor_of_exp(−ΔH/RT)_per_s": 19.2}}, "400 °C": {"log10_of_the_rate_per_s": {"ωB97M-V": -11.2, "PBE0-D3(BJ)": -9.6, "r²SCAN-D4": -8.7, "ωB97M(2)": -11.5, "CCSD(T)": -11.3}, "spread_across_methods_in_powers_of_ten": 2.8, "in_ωB97M-V": {"set_by": "the products' parting", "ΔH_kJ_per_mol": 390, "log10_of_the_prefactor_of_exp(−ΔH/RT)_per_s": 19.1}}}, "species": [{"species": "Hf(NMe2)4", "name": "tetrakis(dimethylamido)hafnium (TDMAH)", "formula": "C8H24HfN4", "spin": "singlet", "starts_relaxed": {"by the learned potential": 32, "by DFT, until clearly higher": 2}, "in_PBE0-D3(BJ)": {"bonds_to_the_centre": [{"ligand": "NMe2", "count": 4, "distances_Å": {"Hf–N": 2.037}, "bond_order": 0.95, "relaxed_force_constant_N_per_m": 295, "ligand's_intrinsic_charge_e": -0.35}], "angles_degrees": {"N–Hf–N": [109, 110]}, "centre's_charge_e": {"intrinsic": 1.38, "Bader": 2.45}, "dipole_moment_D": 0.01, "highest_filled_level_eV": -5.77, "orbital_gap_eV": 5.47, "zero_point_energy_kJ_per_mol": 851.6, "entropy_at_298_K_J_per_mol_K": 632, "strongest_harmonic_infrared_bands_[cm⁻¹,km/mol]": [[989, 544], [1214, 177], [1290, 211], [2962, 997], [2994, 418]], "atoms_Å": "Hf 0.000 0.000 0.000; C -2.978 0.730 -0.700; N -1.653 0.371 -1.131; C -1.562 0.243 -2.564; H -3.298 1.694 -1.122; H -3.725 -0.018 -1.006; H -3.022 0.812 0.388; H -2.258 -0.514 -2.956; H -0.553 -0.059 -2.868; H -1.789 1.190 -3.077; C 2.290 -1.946 -0.928; N 0.897 -1.706 -0.658; C 0.079 -2.859 -0.944; H 2.461 -2.215 -1.982; H 2.885 -1.056 -0.715; H 2.688 -2.770 -0.318; H -0.980 -2.644 -0.759; H 0.353 -3.722 -0.319; H 0.166 -3.176 -1.994; C 2.376 1.677 0.791; N 1.301 1.558 -0.163; C 1.300 2.635 -1.117; H 2.343 0.863 1.524; H 2.324 2.622 1.354; H 3.363 1.642 0.306; H 0.472 2.526 -1.822; H 1.192 3.615 -0.628; H 2.233 2.668 -1.699; C -0.897 0.944 2.714; N -0.543 -0.226 1.950; C -0.604 -1.430 2.736; H -0.818 1.850 2.104; H -1.929 0.893 3.092; H -0.238 1.082 3.585; H -0.325 -2.298 2.136; H 0.078 -1.389 3.599; H -1.614 -1.607 3.134"}}, {"species": "Hf(NMe2)3", "name": "tris(dimethylamido)hafnium", "formula": "C6H18HfN3", "spin": "doublet", "⟨S²⟩_in_ωB97M-V": 0.752, "starts_relaxed": {"by the learned potential": 32, "by DFT, until clearly higher": 1}, "in_PBE0-D3(BJ)": {"bonds_to_the_centre": [{"ligand": "NMe2", "count": 3, "distances_Å": {"Hf–N": 2.024}, "bond_order": 1.01, "relaxed_force_constant_N_per_m": 302, "ligand's_intrinsic_charge_e": -0.33}], "angles_degrees": {"N–Hf–N": [120]}, "centre's_charge_e": {"intrinsic": 0.98, "Bader": 1.86}, "centre's_intrinsic_spin_population": 1.04, "dipole_moment_D": 0.32, "highest_filled_level_eV": -4.0, "orbital_gap_eV": 3.04, "zero_point_energy_kJ_per_mol": 639.5, "entropy_at_298_K_J_per_mol_K": 534, "strongest_harmonic_infrared_bands_[cm⁻¹,km/mol]": [[984, 354], [1293, 151], [2971, 678], [3010, 225], [3069, 131]], "atoms_Å": "Hf 0.000 0.000 0.000; C 2.575 1.302 -0.858; N 1.780 0.101 -0.957; C 2.414 -0.897 -1.779; H 2.723 1.781 -1.837; H 3.569 1.097 -0.437; H 2.100 2.036 -0.198; H 3.382 -1.215 -1.366; H 2.600 -0.523 -2.796; H 1.783 -1.784 -1.875; C -2.120 1.656 1.350; N -0.992 1.705 0.450; C -0.739 3.041 -0.024; H -1.969 2.306 2.224; H -3.052 1.972 0.860; H -2.275 0.643 1.735; H 0.094 3.054 -0.732; H -1.612 3.456 -0.546; H -0.493 3.728 0.798; C -0.179 -3.003 0.102; N -0.945 -1.782 0.170; C -2.350 -2.036 0.350; H 0.892 -2.793 0.006; H -0.301 -3.609 1.011; H -0.474 -3.627 -0.754; H -2.553 -2.567 1.292; H -2.920 -1.104 0.363; H -2.756 -2.652 -0.465"}}, {"species": "NMe2", "name": "dimethylaminyl radical", "formula": "C2H6N", "smiles": "C[N]C", "spin": "doublet", "⟨S²⟩_in_ωB97M-V": 0.754}], "run_times": ["search over shapes, conformers and spins, with the learned potential OrbMol-v2, 3 runs (9 to 37 atoms): 11 to 566 s each on 4 vCPUs (AMD EPYC).", "PBE0-D3(BJ) relaxations and vibrations, in the DFT code, 2 runs (28 to 37 atoms): 367 to 608 s each on 16 vCPUs (AMD EPYC).", "single points in four functionals, with PBE0's charges and bond orders, in the DFT code, 2 runs (28 to 37 atoms): 178 to 234 s each on 16 vCPUs (AMD EPYC).", "PBE0-D3(BJ) relaxations and vibrations, in the DFT code (9 atoms): 16 s on 4 vCPUs (AMD EPYC).", "single points in four functionals, with PBE0's charges and bond orders, in the DFT code (9 atoms): 31 s on 4 vCPUs (AMD EPYC).", "PBE0 single points without and with spin–orbit coupling, in the DFT code (37 atoms): 15 s on 16 vCPUs (AMD EPYC).", "CCSD(T) in a triple-zeta basis, and MP2 in a quadruple-zeta one, in the DFT code, 2 runs (28 to 37 atoms): 112 to 174 s each on one H100.", "PBE0 single points without and with spin–orbit coupling, in the DFT code (28 atoms): 122 s on 8 vCPUs (AMD EPYC).", "PBE0 single points without and with spin–orbit coupling, in the DFT code (9 atoms): 23 s on 4 vCPUs (AMD EPYC).", "CCSD(T) in a triple-zeta basis, and MP2 in a quadruple-zeta one, in the DFT code (9 atoms): 28 s on 8 vCPUs (AMD EPYC).", "PBE0-D3(BJ) single points of the two unrelaxed fragments, in the DFT code (28 atoms): 13 s on 16 vCPUs (AMD EPYC)."]}